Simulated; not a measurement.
{"series": "Al0.67Sc0.33N with n La on cation sites, in a cell of 48 formula units, as a film at +2% strain", "what_changes": "the number n", "about": "These values are gathered from the members' own records, and the series may have further members that aren't given here. A pair of members is compared in the methods that have both. The methods disagree on it if two put it in opposite orders, each by more than any stated margin, and it's otherwise too close to tell if one is within that margin. Signs are counted likewise. A percentage is null where the mean size is within the margin. Agreement between methods doesn't show that they're right.", "quantities": [{"quantity": "the wurtzite phase's gap, in eV", "methods_and_checks": ["DFT, from structures that the learned potential PET-MAD proposed. Each semilocal functional has its own relaxations, and any other method is a single point on those of r²SCAN+rVV10. A film is a bulk cell, strained from its own composition's stress-free wurtzite phase. The gap counts a defect's level. The nearest checks against measurements follow. The HSE06 gap, against AlScN, AlBN, AlYN and ZnMgO films: 12% off on 13 values (mark 10%); the changes are 39% off; 7 of 8 go the right way. This missed our marks."], "members": [{"member": "n = 0 (Al32Sc16N48)", "r²SCAN+rVV10": 3.17, "r²SCAN": 3.24, "PBEsol": 2.63, "LDA": 2.52, "HSE06": 4.03}, {"member": "n = 4 (Al28Sc16La4N48)", "r²SCAN+rVV10": 2.86, "r²SCAN": 2.9, "PBEsol": 2.42, "LDA": 2.38, "HSE06": 3.69}, {"member": "n = 8 (Al24Sc16La8N48)", "r²SCAN+rVV10": 2.4, "r²SCAN": 2.42, "PBEsol": 2.02, "LDA": 2.03, "HSE06": 3.15}], "agreement": {"margin": 0.03, "all methods": {"on_each_member's_sign": {"agree": 3, "disagree": 0}, "on_each_pair's_order": {"agree": 3, "disagree": 0}}, "r²SCAN against r²SCAN+rVV10": {"on_each_member's_sign": {"agree": 3, "disagree": 0}, "on_each_pair's_order": {"agree": 3, "disagree": 0}, "mean_difference": 0.0433, "mean_absolute_difference_as_percent_of_the_mean_size": 1.5, "mean_absolute_difference_in_changes_between_members_as_percent_of_their_mean_size": 6.5}, "PBEsol against r²SCAN+rVV10": {"on_each_member's_sign": {"agree": 3, "disagree": 0}, "on_each_pair's_order": {"agree": 3, "disagree": 0}, "mean_difference": -0.453, "mean_absolute_difference_as_percent_of_the_mean_size": 16.1, "mean_absolute_difference_in_changes_between_members_as_percent_of_their_mean_size": 20.8}, "LDA against r²SCAN+rVV10": {"on_each_member's_sign": {"agree": 3, "disagree": 0}, "on_each_pair's_order": {"agree": 3, "disagree": 0}, "mean_difference": -0.5, "mean_absolute_difference_as_percent_of_the_mean_size": 17.8, "mean_absolute_difference_in_changes_between_members_as_percent_of_their_mean_size": 36.4}, "HSE06 against r²SCAN+rVV10": {"on_each_member's_sign": {"agree": 3, "disagree": 0}, "on_each_pair's_order": {"agree": 3, "disagree": 0}, "mean_difference": 0.813, "mean_absolute_difference_as_percent_of_the_mean_size": 28.9, "mean_absolute_difference_in_changes_between_members_as_percent_of_their_mean_size": 14.3}}}, {"quantity": "the barrier to uniform reversal by the layered hexagonal structure, in meV per formula unit", "methods_and_checks": ["DFT, from structures that the learned potential PET-MAD proposed. Each semilocal functional has its own relaxations, and any other method is a single point on those of r²SCAN+rVV10. A film is a bulk cell, strained from its own composition's stress-free wurtzite phase. A barrier is its top over the starting state, so it leaves out the larger climb from any lower structure on the way. Barriers have no measured values. The nearest checks against measurements follow, for r²SCAN+rVV10. The steepest slope of a uniform reversal's energy against its polarisation, in stress-free cells, against alloy films' coercive fields: 4.0 times as large on 9 values (mark 50%). This missed our marks. In clamped AlScN it's 6 times. Films switch by nuclei and moving walls. That slope's relative changes, against those of coercive fields: the changes are 39% off; 12 of 14 go the right way. This met our marks."], "members": [{"member": "n = 0 (Al32Sc16N48)", "r²SCAN+rVV10": 112.3, "r²SCAN": 124.1, "PBEsol": 76.2, "LDA": 66.2, "HSE06": 112.1}, {"member": "n = 4 (Al28Sc16La4N48)", "r²SCAN+rVV10": 194.4, "r²SCAN": 201.3, "PBEsol": 155.7, "LDA": 155.6, "HSE06": 192.0}, {"member": "n = 8 (Al24Sc16La8N48)", "r²SCAN+rVV10": 177.4, "r²SCAN": 183.6, "PBEsol": 142.7, "LDA": 141.6, "HSE06": 179.7}], "agreement": {"margin": 2.0, "all methods": {"on_each_member's_sign": {"agree": 3, "disagree": 0}, "on_each_pair's_order": {"agree": 3, "disagree": 0}}, "r²SCAN against r²SCAN+rVV10": {"on_each_member's_sign": {"agree": 3, "disagree": 0}, "on_each_pair's_order": {"agree": 3, "disagree": 0}, "mean_difference": 8.3, "mean_absolute_difference_as_percent_of_the_mean_size": 5.1, "mean_absolute_difference_in_changes_between_members_as_percent_of_their_mean_size": 6.8}, "PBEsol against r²SCAN+rVV10": {"on_each_member's_sign": {"agree": 3, "disagree": 0}, "on_each_pair's_order": {"agree": 3, "disagree": 0}, "mean_difference": -36.5, "mean_absolute_difference_as_percent_of_the_mean_size": 22.6, "mean_absolute_difference_in_changes_between_members_as_percent_of_their_mean_size": 4.9}, "LDA against r²SCAN+rVV10": {"on_each_member's_sign": {"agree": 3, "disagree": 0}, "on_each_pair's_order": {"agree": 3, "disagree": 0}, "mean_difference": -40.2, "mean_absolute_difference_as_percent_of_the_mean_size": 24.9, "mean_absolute_difference_in_changes_between_members_as_percent_of_their_mean_size": 12.5}, "HSE06 against r²SCAN+rVV10": {"on_each_member's_sign": {"agree": 3, "disagree": 0}, "on_each_pair's_order": {"agree": 3, "disagree": 0}, "mean_difference": -0.1, "mean_absolute_difference_as_percent_of_the_mean_size": 1.0, "mean_absolute_difference_in_changes_between_members_as_percent_of_their_mean_size": 5.7}}}, {"quantity": "the barrier on the lowest free path found, in meV per formula unit", "methods_and_checks": ["DFT, from structures that the learned potential PET-MAD proposed. Each semilocal functional has its own relaxations, and any other method is a single point on those of r²SCAN+rVV10. A film is a bulk cell, strained from its own composition's stress-free wurtzite phase. A barrier is its top over the starting state, so it leaves out the larger climb from any lower structure on the way. On a free path the rows of atoms needn't reverse in step, so its barrier depends on the cell's size. The main method is r²SCAN+rVV10. The other methods have only the saddle that is highest in the main one. Barriers have no measured values. The nearest checks against measurements follow, for r²SCAN+rVV10. The steepest slope of a uniform reversal's energy against its polarisation, in stress-free cells, against alloy films' coercive fields: 4.0 times as large on 9 values (mark 50%). This missed our marks. In clamped AlScN it's 6 times. Films switch by nuclei and moving walls. That slope's relative changes, against those of coercive fields: the changes are 39% off; 12 of 14 go the right way. This met our marks."], "members": [{"member": "n = 0 (Al32Sc16N48)", "r²SCAN+rVV10": 53.6, "r²SCAN": 52.6, "PBEsol": 48.8, "LDA": 48.2, "HSE06": 50.8}, {"member": "n = 4 (Al28Sc16La4N48)", "r²SCAN+rVV10": 47.2, "r²SCAN": 45.8, "PBEsol": 43.4, "LDA": 44.8, "HSE06": 44.5}, {"member": "n = 8 (Al24Sc16La8N48)", "r²SCAN+rVV10": 28.0, "r²SCAN": 26.6, "PBEsol": 24.9, "LDA": 25.5, "HSE06": 24.9}], "agreement": {"margin": 2.0, "all methods": {"on_each_member's_sign": {"agree": 3, "disagree": 0}, "on_each_pair's_order": {"agree": 3, "disagree": 0}}, "r²SCAN against r²SCAN+rVV10": {"on_each_member's_sign": {"agree": 3, "disagree": 0}, "on_each_pair's_order": {"agree": 3, "disagree": 0}, "mean_difference": -1.27, "mean_absolute_difference_as_percent_of_the_mean_size": 3.0, "mean_absolute_difference_in_changes_between_members_as_percent_of_their_mean_size": 1.6}, "PBEsol against r²SCAN+rVV10": {"on_each_member's_sign": {"agree": 3, "disagree": 0}, "on_each_pair's_order": {"agree": 3, "disagree": 0}, "mean_difference": -3.9, "mean_absolute_difference_as_percent_of_the_mean_size": 9.1, "mean_absolute_difference_in_changes_between_members_as_percent_of_their_mean_size": 6.6}, "LDA against r²SCAN+rVV10": {"on_each_member's_sign": {"agree": 3, "disagree": 0}, "on_each_pair's_order": {"agree": 3, "disagree": 0}, "mean_difference": -3.43, "mean_absolute_difference_as_percent_of_the_mean_size": 8.0, "mean_absolute_difference_in_changes_between_members_as_percent_of_their_mean_size": 11.7}, "HSE06 against r²SCAN+rVV10": {"on_each_member's_sign": {"agree": 3, "disagree": 0}, "on_each_pair's_order": {"agree": 3, "disagree": 0}, "mean_difference": -2.87, "mean_absolute_difference_as_percent_of_the_mean_size": 6.7, "mean_absolute_difference_in_changes_between_members_as_percent_of_their_mean_size": 1.6}}}, {"quantity": "the polarisation that reverses by the layered hexagonal structure, in μC/cm²", "methods_and_checks": ["DFT, from structures that the learned potential PET-MAD proposed. Each semilocal functional has its own relaxations, and any other method is a single point on those of r²SCAN+rVV10. A film is a bulk cell, strained from its own composition's stress-free wurtzite phase. The nearest checks against measurements follow, for r²SCAN+rVV10. The polarisation, against the remanent one of AlScN, AlBN, AlYN, AlGdN, GaScN and ZnMgO films: 7% off on 15 values (mark 10%); the changes are 37% off; 6 of 6 go the right way. This met our marks."], "members": [{"member": "n = 0 (Al32Sc16N48)", "r²SCAN+rVV10": 95.1, "r²SCAN": 96.8, "PBEsol": 91.0, "LDA": 89.6}, {"member": "n = 4 (Al28Sc16La4N48)", "r²SCAN+rVV10": 91.8, "r²SCAN": 92.6, "PBEsol": 88.9, "LDA": 89.0}, {"member": "n = 8 (Al24Sc16La8N48)", "r²SCAN+rVV10": 83.5, "r²SCAN": 84.0, "PBEsol": 80.6, "LDA": 81.0}], "agreement": {"margin": 0.3, "all methods": {"on_each_member's_sign": {"agree": 3, "disagree": 0}, "on_each_pair's_order": {"agree": 3, "disagree": 0}}, "r²SCAN against r²SCAN+rVV10": {"on_each_member's_sign": {"agree": 3, "disagree": 0}, "on_each_pair's_order": {"agree": 3, "disagree": 0}, "mean_difference": 1.0, "mean_absolute_difference_as_percent_of_the_mean_size": 1.1, "mean_absolute_difference_in_changes_between_members_as_percent_of_their_mean_size": 10.3}, "PBEsol against r²SCAN+rVV10": {"on_each_member's_sign": {"agree": 3, "disagree": 0}, "on_each_pair's_order": {"agree": 3, "disagree": 0}, "mean_difference": -3.3, "mean_absolute_difference_as_percent_of_the_mean_size": 3.7, "mean_absolute_difference_in_changes_between_members_as_percent_of_their_mean_size": 10.3}, "LDA against r²SCAN+rVV10": {"on_each_member's_sign": {"agree": 3, "disagree": 0}, "on_each_pair's_order": {"agree": 3, "disagree": 0}, "mean_difference": -3.6, "mean_absolute_difference_as_percent_of_the_mean_size": 4.0, "mean_absolute_difference_in_changes_between_members_as_percent_of_their_mean_size": 25.9}}}]}